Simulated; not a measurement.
{"formula": "BaEuAg2S2F2", "space_group": "P4mm", "property": "plasma frequency and Fermi velocity", "method": {"name": "r²SCAN", "program": "The DFT code and BoltzTraP2 26.3.1", "known_error": "In our tests on 28 metals, its plasma frequencies missed the measured ones by 13% in the median and were mostly too high, most of all in the magnets Fe and FeSn, at 1.7 and 2.6 times the measured."}, "notes": ["BoltzTraP2 interpolated the bands from 312 irreducible k-points. The sums over the Fermi surface are at 300 K, without spin–orbit coupling. The plasma frequency is Drude's, unscreened. All electrons are taken to have one mean free path λ, which isn't calculated. Correlations that make electrons heavier are left out.", "r²SCAN puts europium's filled 4f states too high, so the real crystal may be a semiconductor, with no Fermi surface.", "These are the figures of the magnetic order that is given, and can change much with that order.", "The remaining notes are on the crystal's structure and ground state.", "r²SCAN can make the volume of a compound of divalent Eu 5% too small.", "r²SCAN can choose the wrong magnetic order in a metal."], "caution": "Some of these results are doubtful; see the notes after them.", "structure": {"cell": {"a": 4.129, "c": 9.26}, "sites": [["Ag", "2c", 0.5, 0, 0], ["Ba", "1a", 0, 0, 0.347], ["Eu", "1b", 0.5, 0.5, 0.6735], ["S", "1a", 0, 0, 0.8143], ["S", "1b", 0.5, 0.5, 0.1889], ["F", "2c", 0.5, 0, 0.5241]], "relaxed_in": "r²SCAN", "starting_structure": "a calculated one from the Open Quantum Materials Database"}, "values": {"plasma_frequency_eV": 0.75, "rms_fermi_velocity_1e5_m_per_s": 1.34, "resistivity_times_mean_free_path_1e-16_ohm_m2": 249, "lowest_plasma_frequency_eV": 0.6, "highest_plasma_frequency_eV": 0.81, "resistivity_times_mean_free_path_along_best_axis_1e-16_ohm_m2": 207, "resistivity_times_mean_free_path_along_worst_axis_1e-16_ohm_m2": 419, "spin_polarisation_of_current_percent": 20}, "ground_state": {"method": "r²SCAN", "program": "dft", "energy_above_hull_meV_per_atom": 38, "magnetic_order": "ferromagnetic", "kind_of_order_is_decided_in_this_method": false}, "notes_on_the_results": {"notes": ["The plasma frequency is 0.81 eV in the ab plane and 0.60 along c, with a root mean square of 0.75.", "The resistivity times λ is 207 × 10⁻¹⁶ Ω m² in the ab plane and 419 along c, with a harmonic mean of 249.", "The mean plasma frequency is 0.58 eV for the majority spin and 0.47 eV for the minority spin, which add in squares. In these sums the two spins have 0.22 and 0.01 states per eV and atom, with root-mean-square velocities of 1.07 and 3.59 × 10⁵ m/s. With one relaxation time, the current's spin polarisation is 20%, in favour of the majority spin.", "In this method it has few carriers, whose number rests on a slight overlap of the bands, so these figures are only rough.", "The remaining notes are on the crystal's structure and ground state.", "The magnetic order is undecided, since the lowest states are too close to rank with confidence.", "r²SCAN puts europium's filled 4f states too high, which often closes a gap, and then makes its magnetic order unreliable. In that functional the crystal's electrons nearly fill whole bands, so the real one may well be a semiconductor."]}, "run_times": {"this_property": ["r²SCAN single point with band energies, 5 runs (8 atoms, 576 k-points, spin-polarised): from 11 s (bands at 60 k-points) to 87 s (bands at 320 k-points) on 16 vCPUs, summing to 3.6 min.", "BoltzTraP2, band interpolation and Boltzmann transport, 3 runs (8 atoms, 9 bands): from 3 s (60 irreducible k-points) to 4 s (312 irreducible k-points) on 4 vCPUs (AMD EPYC), summing to 11 s.", "Together these used 58 vCPU-minutes."]}}